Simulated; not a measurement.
{"formula": "La2GaSi3", "space_group": "Imm2", "property": "relaxed structure and formation energy", "method": {"name": "r²SCAN", "program": "dft", "known_error": "On alloys and other crystals with few anions or none in our tests, it missed measured formation enthalpies by 0.05 eV per atom and volumes by 1.5% on average. Its competing phases and elements may have used one too. Put on one zero, their energies agreed within 0.13 meV per atom in nine of ten, but about one magnetic run in fifty ended in another state."}, "notes": ["A learned potential took the relaxation's first steps, and DFT finished it. No distortion of lower symmetry was looked for, except any that an order of spins or orbitals brings, so the crystal may be unstable against one.", "The hull is built from a list of measured and predicted phases of these elements, in the same method. Most of those were relaxed by a learned potential and then loosely by DFT, which in a few left the potential's cell as it was.", "The states at the Fermi level are averaged over about 0.1 eV.", "A label such as La1 counts that element's sites, in the structure's order.", "The formation energy is relative to double hcp La, α-Ga and diamond Si."], "structure": {"cell": {"a": 4.333, "b": 4.387, "c": 13.997}, "sites": [["La", "2a", 0, 0, 0], ["La", "2b", 0, 0.5, 0.2443], ["Ga", "2a", 0, 0, 0.4138], ["Si", "2a", 0, 0, 0.5849], ["Si", "2b", 0, 0.5, 0.6617], ["Si", "2b", 0, 0.5, 0.8287]], "relaxed_in": "r²SCAN", "before_relaxation": {"source": "a calculated one, made by putting other elements into a structure from the Materials Project or the Crystallography Open Database and relaxing it with the learned potential PET-OMat", "space_group": "Imm2", "cell": {"a": 4.327, "b": 4.338, "c": 14.133}, "sites": [["La", "2a", 0, 0, 0], ["La", "2b", 0, 0.5, 0.2454], ["Ga", "2a", 0, 0, 0.4144], ["Si", "2a", 0, 0, 0.5855], ["Si", "2b", 0, 0.5, 0.6629], ["Si", "2b", 0, 0.5, 0.8296]]}}, "values": {"formation_energy_eV_per_atom": -0.763, "energy_above_hull_meV_per_atom": 0, "cohesive_energy_eV_per_atom": 4.88, "band_gap_eV": 0.0, "states_at_fermi_level_per_eV_per_atom": 0.36, "unenhanced_sommerfeld_coefficient_mJ_per_K2_per_mol_of_atoms": 0.85, "density_g_per_cm3": 5.39, "volume_Å3_per_atom": 22.17, "magnetic_order": "none", "dimensions_of_bonding": 3, "is_polar": true, "nearest_neighbours_Å": {"Si–Si": 2.34, "Ga–Si": 2.4, "La–Si": 3.11}, "neighbours": {"La1": "8 Si (2 at 3.13, 2 at 3.25 and 4 at 3.30 Å) and 4 Ga at 3.31 Å", "La2": "10 Si (2 at 3.11, 4 at 3.29 and 4 at 3.30 Å) and 2 Ga at 3.23 Å", "Ga": "3 Si (1 at 2.40 and 2 at 2.47 Å) and 6 La (2 at 3.23 and 4 at 3.31 Å)", "Si1": "1 Ga at 2.40 Å, 2 Si at 2.44 Å and 6 La (2 at 3.11 and 4 at 3.30 Å)", "Si2": "3 Si (1 at 2.34 and 2 at 2.44 Å) and 6 La (2 at 3.13 and 4 at 3.29 Å)", "Si3": "1 Si at 2.34 Å, 2 Ga at 2.47 Å and 6 La (2 at 3.25 and 4 at 3.30 Å)"}, "lowest_mixture_of_other_formulas": [{"formula": "LaSi2", "space_group": "I4_1/amd", "share_of_atoms": 0.5, "formation_energy_eV_per_atom": -0.705, "structure_is_from": "the Materials Project"}, {"formula": "LaGaSi", "space_group": "I4_1md", "share_of_atoms": 0.5, "formation_energy_eV_per_atom": -0.81, "structure_is_from": "the Materials Project"}], "energy_above_that_mixture_meV_per_atom": -5}, "notes_on_the_results": {"notes": ["Another structure of this formula, one from Alexandria in space group Pmm2, lies 33 meV per atom above the crystal.", "No lower state came from starting with parallel spins."]}, "run_times": {"relaxation_and_ground_state": ["The learned potential PET-MAD, first guess at the structure, which DFT may not use (6 atoms): 12 s on 4 vCPUs (AMD EPYC).", "r²SCAN single point, 5 runs (6 atoms): from 9 s (240 k-points, light settings) to 22 s (720 k-points) on 4 vCPUs (AMD EPYC), summing to 81 s.", "r²SCAN relaxation (6 atoms, 288 k-points, 6 steps): 30 s on 4 vCPUs (AMD EPYC).", "r²SCAN relaxation (6 atoms, 720 k-points, 4 steps): 17 s on 16 vCPUs (AMD EPYC).", "r²SCAN single point with band energies (6 atoms, 336 k-points, bands at 296 k-points): 12 s on 16 vCPUs (AMD EPYC).", "Together these used 16 vCPU-minutes."]}}